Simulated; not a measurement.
{"formula": "Mg2AuZn", "space_group": "Fm-3m", "property": "Bader charges", "method": {"name": "r²SCAN, with Bader's analysis of the density", "program": "our DFT code", "known_error": "In our tests on over 100 crystals, our DFT code's and VASP's mean charges of an element differed by 0.01 e in the median, and by about 0.3 e at most, in perchlorates, where our DFT code's match a calculation with all the electrons."}, "notes": ["A Bader charge is not an oxidation state: in a salt it's usually smaller, and in an alloy it also counts how the atoms share the space.", "Our own script averages the atoms' charges, and gives any maximum of the density on a bond between two like atoms of a non-metal or metalloid to those atoms.", "Electrons between the atoms, as in an electride, count as an atom's unless the density has a maximum there.", "The values leave out spin–orbit coupling."], "caution": "The crystal's structure or ground state is in some doubt; see the notes after the results.", "structure": {"cell": {"a": 6.515}, "sites": [["Mg", "8c", 0.25, 0.25, 0.25], ["Au", "4a", 0, 0, 0], ["Zn", "4b", 0.5, 0.5, 0.5]], "relaxed_in": "r²SCAN", "starting_structure": "a calculated one from the Alexandria database"}, "values": {"mean_charges_e": {"Mg": 1.59, "Au": -2.3, "Zn": -0.88}, "mean_basin_volumes_Å3": {"Mg": 5.9, "Au": 34.2, "Zn": 23.1}}, "ground_state": {"method": "r²SCAN", "program": "our DFT code", "energy_above_hull_meV_per_atom": 46, "magnetic_order": "none"}, "notes_on_the_results": {"notes": ["The remaining notes are on the crystal's structure and ground state.", "Another structure of this formula, one built by analogy with a form of Mg₂CuZn, in space group Cmcm, lies 41 meV per atom below the crystal."]}, "run_times": {"this_property": ["Our DFT code, r²SCAN single point with Bader charges (4 atoms, 15×15×15 k-mesh): 11 s on 4 vCPUs (Intel Xeon)."]}}